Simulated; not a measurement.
{"formula": "SrInAlF6", "space_group": "P312", "property": "electronic permittivity and Born charges", "method": {"name": "HSE06 perturbation theory, with the ions held, on the structure from r²SCAN", "program": "dft", "known_error": "In our tests of HSE06 on 19 crystals without moments, the electronic permittivity was typically 2% from the measured one, and at worst 35% too low."}, "notes": ["The indices and the reflectance, at normal incidence, hold well below the gap and above the vibrations, and the polarisability is by Clausius and Mossotti's relation. A single permittivity is a mean over directions, and the single index and the reflectance follow from the mean electronic permittivity. The principal indices are listed lowest first, and the birefringence is their spread.", "Tensors have x along a and y in the plane of a and b, and a Born tensor is that of the atom at its site's listed position, with a row for each direction of the field.", "The remaining notes are on the crystal's structure and ground state.", "The gap of a halide in r²SCAN is typically 25 to 35% too narrow, by our tests."], "caution": "Some of these results are doubtful; see the notes after them.", "structure": {"cell": {"a": 5.836, "c": 5.395}, "sites": [["Sr", "1a", 0, 0, 0], ["In", "1d", "1/3", "2/3", 0.5], ["Al", "1e", "2/3", "1/3", 0], ["F", "6l", 0.4063, 0.0798, 0.8085]], "relaxed_in": "r²SCAN", "starting_structure": "a calculated one from the Alexandria database"}, "values": {"electronic_permittivity": 2.24, "refractive_index": 1.5, "principal_refractive_indices": [1.486, 1.503, 1.503], "birefringence": 0.017, "reflectance_below_the_gap": 0.04, "electronic_polarisability_Å3_per_formula_unit": 11.1, "electronic_permittivity_tensor": [[2.26, 0, 0], [0, 2.26, 0], [0, 0, 2.21]], "born_charges_e": [{"site": "Sr", "mean": 2.46, "tensor": [[2.66, 0, 0], [0, 2.66, 0], [0, 0, 2.05]]}, {"site": "In", "mean": 1.63, "tensor": [[1.55, 0, 0], [0, 1.55, 0], [0, 0, 1.78]]}, {"site": "Al", "mean": 3.02, "tensor": [[3.08, 0, 0], [0, 3.08, 0], [0, 0, 2.9]]}, {"site": "F", "mean": -1.18, "tensor": [[-1.12, -0.02, 0.15], [-0.05, -1.31, -0.45], [0.12, -0.44, -1.12]]}]}, "ground_state": {"method": "r²SCAN", "program": "dft", "energy_above_hull_meV_per_atom": 128, "magnetic_order": "none"}, "notes_on_the_results": {"notes": ["The structure's stability wasn't tested in HSE06. In r²SCAN a vibration at Γ is imaginary, at 44i cm⁻¹."]}, "run_times": {"this_property": ["HSE06 single point (9 atoms, 3×3×3 k-mesh): 10 s on 16 vCPUs (Intel Xeon).", "HSE06 DFPT permittivity and Born charges with their ground state (9 atoms, 3×3×3 k-mesh, further k-points of its own for the field's response): 64 s on 16 vCPUs (Intel Xeon).", "Together these used 20 vCPU-minutes."]}}